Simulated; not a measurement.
{"formula": "CsAuSe3", "space_group": "C2/c", "property": "relaxed structure and formation energy", "method": {"name": "r²SCAN+rVV10", "program": "dft", "known_error": "On compounds with a large volume per atom in our tests, it missed measured formation enthalpies by 0.06 eV per atom and volumes by 1.7% on average. Its competing phases and elements may have used any of our builds. Put on one zero, their energies agreed within 0.13 meV per atom in nine of ten, but about one magnetic run in fifty ended in another state."}, "notes": ["A learned potential took the relaxation's first steps, and DFT finished it. No distortion of lower symmetry was looked for, except any that an order of spins or orbitals brings, so the crystal may be unstable against one.", "The values with spin–orbit coupling rest on a further run, with no atom moved. All the others leave it out.", "The hull is built from a list of measured and predicted phases of these elements, in the same method. Most of those were relaxed by a learned potential and then loosely by DFT, which in a few left the potential's cell as it was.", "In our tests the cohesive energies of 22 transition metals missed by 0.4 eV per atom on average, and a compound carries its elements' errors in proportion.", "A label such as Se1 counts that element's sites, in the structure's order.", "The formation energy is relative to bcc Cs, fcc Au and trigonal Se.", "Our list of phases has no other structure of this formula, so none was compared.", "The gap in r²SCAN+rVV10 is typically 20 to 30% too narrow, by our tests."], "values": {"formation_energy_eV_per_atom": -0.564, "energy_above_hull_meV_per_atom": 7, "cohesive_energy_eV_per_atom": 3.1, "band_gap_eV": 1.24, "gap_is_direct": false, "least_direct_gap_eV": 1.49, "density_g_per_cm3": 6.07, "volume_Å3_per_atom": 31.03, "magnetic_order": "none", "formation_energy_with_spin_orbit_eV_per_atom": -0.557, "band_gap_with_spin_orbit_eV": 1.21, "least_direct_gap_with_spin_orbit_eV": 1.44, "dimensions_of_bonding": 3, "is_polar": false, "nearest_neighbours_Å": {"Se–Se": 2.4, "Au–Se": 2.42, "Cs–Se": 3.54}, "neighbours": {"Cs": "8 Se at 3.54 to 3.85 Å and 1 Au at 3.71 Å [2 more Se at 4.28 Å]", "Au": "4 Se (2 at 2.42 and 2 at 3.10 Å, the nearest two 172° apart) [AuSe₄, with angles of 79, 91, 107 and 172°; 2 more Se at 3.66 Å]", "Se1": "2 Se at 2.40 Å (104° apart) and 4 Cs (2 at 3.84 and 2 at 3.85 Å)", "Se2": "1 Se at 2.40 Å, 2 Au at 2.42 and 3.10 Å and 2 Cs at 3.54 and 3.74 Å"}, "lowest_mixture_of_other_formulas": [{"formula": "CsAuSe2", "space_group": "P4/mbm", "share_of_atoms": 0.8, "formation_energy_eV_per_atom": -0.714, "structure_is_by_analogy": true}, {"formula": "Se", "share_of_atoms": 0.2}], "energy_above_that_mixture_meV_per_atom": 7}, "measured": ["Measured at an unlisted temperature: a = 6.483 Å, b = 13.789 Å, c = 7.651 Å and β = 112.17° (Park and Kanatzidis, Journal of Alloys and Compounds, 1997; COD 1510105). The relaxed volume is 2.0% smaller. In the measured cell, the relaxed fractional coordinates put every atom within 0.06 Å of its measured place.", "Measured: volume 31.67 Å³/atom (diffraction)."], "structure": {"cell": {"a": 6.519, "b": 13.524, "c": 7.576, "beta": 111.72}, "sites": [["Cs", "4e", 0, 0.1518, 0.25], ["Au", "4e", 0, 0.4259, 0.25], ["Se", "4e", 0, 0.8035, 0.25], ["Se", "8f", 0.2181, 0.4133, 0.0526]], "relaxed_in": "r²SCAN+rVV10", "before_relaxation": {"source": "a measured one from the Crystallography Open Database", "space_group": "C2/c", "cell": {"a": 6.483, "b": 13.789, "c": 7.651, "beta": 112.17}, "sites": [["Cs", "4e", 0, 0.1476, 0.25], ["Au", "4e", 0, 0.422, 0.25], ["Se", "4e", 0, 0.805, 0.25], ["Se", "8f", 0.216, 0.4113, 0.0557]]}}, "notes_on_the_results": {"notes": ["Through its 4 Se, Au shares edges with 2 Au. That count leaves out Cs.", "The relaxed crystal is itself among the listed phases, one from the Materials Project, and the Materials Project or the COD lists a sample in its space group.", "No moments survive from a start with parallel spins.", "The band gap is indirect, from a point near k = (0.4, 1, −0.37) to the zone-boundary point k = (0, 1, 0). The least direct gap lies at a point near k = (0.39, 1, −0.31). Here k is in the reciprocal axes of the conventional cell."]}, "run_times": {"relaxation_and_ground_state": ["r²SCAN+rVV10 single point, 3 runs (10 atoms): from 13 s (3×3×3 k-mesh) to 26 s (120 k-points) on 4 vCPUs (AMD EPYC), summing to 59 s.", "r²SCAN+rVV10 relaxation (10 atoms, 40 k-points, 8 steps): 16 s on 16 vCPUs (AMD EPYC).", "r²SCAN+rVV10 single point with band energies (10 atoms, 36 k-points, bands at 98 k-points): 12 s on 16 vCPUs (AMD EPYC).", "r²SCAN+rVV10 single point with band energies, 2 runs (10 atoms, 36 k-points): 17 s (bands at 30 k-points) and 19 s (bands at 28 k-points) on 4 vCPUs (AMD EPYC).", "r²SCAN+rVV10+SOC single point with band energies (10 atoms, 3×3×3 k-mesh, bands at 12 k-points): 16 s on 16 vCPUs (AMD EPYC).", "Together these used 18 vCPU-minutes."]}}